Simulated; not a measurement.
{"formula": "Nb5CuSn3", "space_group": "P6_3/mcm", "property": "Bader charges", "method": {"name": "r²SCAN, with Bader's analysis of the density", "program": "our DFT code", "known_error": "In our tests on over 100 crystals, our DFT code's and VASP's mean charges of an element differed by 0.01 e in the median, and by about 0.3 e at most, in perchlorates, where our DFT code's match a calculation with all the electrons."}, "notes": ["Sites are numbered by element in the order of the structure's list, and are given only where an element's atoms differ by 0.05 e or more.", "A Bader charge is not an oxidation state: in a salt it's usually smaller, and in an alloy it also counts how the atoms share the space.", "Our own script averages the atoms' charges, and gives any maximum of the density on a bond between two like atoms of a non-metal or metalloid to those atoms.", "Electrons between the atoms, as in an electride, count as an atom's unless the density has a maximum there.", "The values leave out spin–orbit coupling."], "values": {"mean_charges_e": {"Nb": 0.74, "Cu": -0.85, "Sn": -0.95}, "charges_of_unlike_sites_e": {"Nb1": 0.58, "Nb2": 0.85}, "mean_basin_volumes_Å3": {"Nb": 16.4, "Cu": 15.1, "Sn": 22.7}}, "structure": {"cell": {"a": 8.265, "c": 5.58}, "sites": [["Nb", "4d", "1/3", "2/3", 0], ["Nb", "6g", 0.2656, 0, 0.25], ["Cu", "2b", 0, 0, 0], ["Sn", "6g", 0.6137, 0, 0.25]], "relaxed_in": "r²SCAN", "starting_structure": "a calculated one from the Open Quantum Materials Database"}, "ground_state": {"method": "r²SCAN", "program": "our DFT code", "energy_above_hull_meV_per_atom": 3, "magnetic_order": "none"}, "run_times": {"this_property": ["Our DFT code, r²SCAN single point with Bader charges (18 atoms, 324 k-points): 73 s on 4 vCPUs (AMD EPYC)."]}}